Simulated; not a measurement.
{"formula": "In2UBr4F2", "space_group": "C2/m", "property": "refractive index and optical absorption", "method": {"name": "r²SCAN+rVV10 by independent particles, moved to HSE06's gap, without excitons, local fields, phonons or spin–orbit coupling", "program": "dft", "known_error": "We have no test on magnets, and in our tests on 54 other crystals with direct gaps over 1.2 eV, it missed the refractive index measured below the gap by 3% on average."}, "notes": ["Spin–orbit coupling, which is left out, splits a partly filled f shell, and may change the gap and this spectrum markedly.", "The onsets share the error of HSE06's gap. We have no test on such magnets, and in our tests on four magnetic dioxides of actinides HSE06 missed the measured gap by 0.3 eV on average.", "Coordinates of k are in the reciprocal axes of the conventional cell.", "The remaining notes are on the crystal's structure and ground state.", "A partly filled 5f shell has several states in r²SCAN, and a calculation can end in one that is up to 0.1 eV per atom above the lowest, with another gap and another ranking of the magnetic orders.", "The ground state's moments on uranium are the spins alone, without the orbital moments that spin–orbit coupling brings. The real moments on uranium, and their order, may be quite different, or they may vanish.", "r²SCAN puts the filled 5f levels of uranium too high and the empty ones too low, so the real gap may be much wider than r²SCAN's, as it was by 1.5 to 2 eV in our tests of three dioxides.", "With spin–orbit coupling a gap in r²SCAN+rVV10 is usually too narrow, so it needn't be nearer the real one than the gap without.", "r²SCAN+rVV10 can choose the wrong magnetic order, or give one to a crystal that really has none."], "caution": "Some of these results are doubtful; see the notes after them.", "structure": {"cell": {"a": 11.648, "b": 7.86, "c": 5.613, "beta": 97.02}, "sites": [["In", "4i", 0.3298, 0, 0.7085], ["U", "2a", 0, 0, 0], ["Br", "8j", 0.1182, 0.2579, 0.771], ["F", "4i", 0.1357, 0, 0.2717]], "relaxed_in": "r²SCAN+rVV10", "starting_structure": "a calculated one from the Alexandria database"}, "values": {"refractive_index_at_long_wavelengths": 1.98, "electronic_permittivity": 3.92, "refractive_index_at_589_nm": 2.03, "refractive_index_at_589_nm_by_polarisation": {"at 40° from c": 1.94, "along b": 2.07, "at 33° from a": 2.09}, "birefringence_at_long_wavelengths": 0.142, "birefringence_at_589_nm": 0.159, "abbe_number": 25, "onset_of_direct_absorption_at_1_per_μm_eV": 3.8, "onset_above_band_gap_eV": 0.55, "onset_of_direct_absorption_at_10_per_μm_eV": 4.81, "direct_absorption_at_589_nm_per_μm": 0, "efficiency_of_an_ideal_solar_cell_0.5_μm_thick_by_direct_absorption_percent": 0.4}, "ground_state": {"method": "r²SCAN+rVV10", "program": "dft", "energy_above_hull_meV_per_atom": 85, "magnetic_order": "ferromagnetic", "kind_of_order_is_decided_in_this_method": false}, "notes_on_the_results": {"notes": ["Every transition is moved up by 1.95 eV, which makes the least direct gap 3.37 eV, as in HSE06. The band gap in HSE06 is 3.25 eV, and without phonons nothing is absorbed between the two.", "The transition across r²SCAN+rVV10's least direct gap, at the zone-boundary point k = (1, 0, 0), is forbidden or nearly so: its Kane energy 2|p|²/m is under 0.01 eV. The first transition at that point whose mean Kane energy is 1 eV or more lies 2.09 eV higher.", "Direct absorption that is under 1 per μm, but can still matter in a thick piece, begins at the least direct gap of 3.37 eV.", "Some polarisation reaches 1 per μm at 3.78 eV, and each has done so by 3.96 eV. But they don't all reach it at once until 4.60 eV.", "Up to 10 eV, the mean ε₂, smoothed by 0.1 eV, has a peak of 7.1 at 7.3 eV.", "The shift exceeds the gap that it corrects, so the strength of the absorption near the edge is uncertain. Where that absorption is strong, the index is uncertain too, even at long wavelengths. In a magnet one shift for all transitions is crude, and those within an ion's own shell, which colour many such crystals, are missing. With uranium, spin–orbit coupling could lower the edge by anything from almost nothing to about 1.2 eV, and no value from this spectrum is corrected for that. If p, d or f levels of uranium form a band edge, spin–orbit coupling mixes them, which can brighten a weak or forbidden transition, though not one that parity forbids, and can shrink the spread between polarisations. r²SCAN+rVV10 misplaces the f levels of uranium, so the transitions from or to them are unreliable.", "The remaining notes are on the crystal's structure and ground state.", "The crystal's strongest bonds, judged by their lengths, formed layers before its relaxation, and now form a three-dimensional network.", "The magnetic order is undecided, since the lowest states are too close to rank with confidence.", "The gap depends on the order: in r²SCAN+rVV10 and on the same k-points, another state, with opposed spins and no net moment, has a gap that is 0.05 eV wider."]}, "run_times": {"this_property": ["HSE06 single point with band energies, 2 runs (9 atoms, 36 k-points, bands at 4 k-points, spin-polarised): 2.0 min each on 16 vCPUs.", "PBEsol+U single point, 2 runs (9 atoms, 12 k-points, spin-polarised): 7 to 19 s each on 4 vCPUs (Intel Xeon).", "PBEsol+U search for the lowest filling of the orbitals (9 atoms, 12 k-points, spin-polarised, light settings): 98 s on 4 vCPUs (Intel Xeon).", "r²SCAN+rVV10 single point with independent-particle optics, 2 runs (9 atoms, 180 k-points, spin-polarised): 39 s (1 k-point for the optics, 27 empty bands) and 3.8 min (58 empty bands, k·p interpolation between the k-points) on 16 vCPUs (Intel Xeon).", "Together these used 2.4 vCPU-hours."]}}